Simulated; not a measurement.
{"formula": "TiB", "space_group": "Pnma", "property": "relaxed structure and ground state", "method": {"name": "r²SCAN", "program": "VASP 6.6.1", "in_general": "The crystal is relaxed with density functional theory in VASP, a plane-wave PAW code, using r²SCAN, a meta-GGA functional, with spin. DFT starts from a learned potential's guess (PET-MAD or PET-OMat) where that lies near the starting structure, and from the starting structure too where the guess goes far. A few collinear magnetic orders are tried wherever a moment survives, and the relaxation keeps the starting symmetry unless such an order lowers it. All this is at 0 K, for perfectly ordered crystals, without zero-point energy, spin–orbit coupling, a Hubbard U or long-range dispersion forces. VASP gives the energies, forces and stresses, and our own optimiser moves the atoms and the cell, with the stress corrected for the finite cutoff."}, "structure": {"cell": {"a": 6.102, "b": 3.049, "c": 4.556}, "sites": [["Ti", "4c", 0.1776, 0.25, 0.1225], ["B", "4c", 0.0302, 0.25, 0.5996]], "relaxed_in": "r²SCAN", "starting_structure": "a measured one from the Crystallography Open Database", "before_relaxation": {"space_group": "Pnma", "cell": {"a": 6.12, "b": 3.06, "c": 4.56}, "sites": [["Ti", "4c", 0.177, 0.25, 0.123], ["B", "4c", 0.029, 0.25, 0.603]]}}, "values": {"volume_Å3_per_atom": 10.59, "density_g_per_cm3": 4.6, "formation_energy_eV_per_atom": -0.898, "cohesive_energy_eV_per_atom": 6.31, "band_gap_eV": 0.0, "magnetic_order": "none"}, "measured": ["Measured at an unlisted temperature: a = 6.120 Å, b = 3.060 Å and c = 4.560 Å (Wyckoff, Crystal Structures, volume 1, 1963; COD 9008946). The relaxed volume is 0.7% smaller. In the measured cell, the relaxed fractional coordinates put every atom within 0.02 Å of its measured place."], "notes_on_the_results": {"notes": ["Relaxed TiB: space group Pnma, 8 atoms in the primitive cell, 10.59 Å³ per atom, 4.60 g/cm³", "Neighbours: Ti has 7 B (5 at 2.35, 1 at 2.38 and 1 at 2.55 Å) and 10 Ti (6 at 2.88, 2 at 3.05 and 2 at 3.26 Å). B has 2 B at 1.81 Å (115° apart) and 7 Ti (5 at 2.35, 1 at 2.38 and 1 at 2.55 Å).", "Formation energy: −0.898 eV per atom, from ω-Ti (space group P6/mmm, lower in r²SCAN than its usual form) and α-rhombohedral B (space group R-3m).", "Cohesive energy: 6.31 eV per atom, from free atoms. The elements' own are Ti 4.67, B 6.16.", "Magnetism: no moments. No lower state came from starting with parallel spins.", "Band gap (r²SCAN): none, so it is a metal. The density of states at the Fermi level, averaged over about 0.1 eV, is 0.45 per eV per atom."]}, "run_times": {"this_calculation": ["VASP, r²SCAN single point, 4 runs (8 atoms): from 47 s (280 k-points, light settings) to 1.8 min (280 k-points, spin-polarised, light settings) on 4 vCPUs (AMD EPYC), summing to 5.1 min.", "The learned potential PET-OMat, finite-difference Hessian to precondition DFT's relaxation, 2 runs (8 atoms): 9 to 11 s each on 4 vCPUs (Intel Xeon).", "VASP, r²SCAN relaxation, 2 runs (8 atoms): 47 s (540 k-points, 2 steps) and 81 s (240 k-points, 3 steps) on 16 vCPUs (AMD EPYC).", "VASP, r²SCAN single point with band energies (8 atoms, 500 k-points, bands at 212 k-points): 2.2 min on 16 vCPUs (AMD EPYC).", "Together these used 91 vCPU-minutes."]}}